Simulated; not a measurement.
{"title": "Selective deposition: binding and first reactions of hexyne [3-hexyne] on bare W(110)", "notation": "A star marks what is bound to the surface.", "series": [{"series": "Selective deposition: hexyne [3-hexyne] on each surface", "what_changes": "the surface"}, {"series": "Selective deposition: each inhibitor on bare W(110)", "what_changes": "the inhibitor"}], "method": {"slab": "The slab was cut from the bulk crystal, with 4 atomic layers. The lowest 2 are held at the bulk's places. For this record DFT relaxed all but the 32 held atoms of the slab's 64 (W₆₄), in a periodic cell of 10.95 by 10.95 Å at 109° (1.13 nm²) that is 30 Å high.", "dft": "Plane-wave PAW DFT, with a cutoff of 510 eV (around which the plane waves fade out), a 3×3 mesh of k-points centred on Γ, Gaussian smearing of 0.2 eV and a dipole correction. Each gas is one molecule in a box, at the same cutoff. Structures were converged on r²SCAN+rVV10's own forces, to 0.03 eV/Å unless a doubt says otherwise, by our optimiser, in which a learned potential only chooses the next point. Each energy is then a single point with a search for lower electronic states, magnetic ones included. The values in optB88-vdW, rev-vdW-DF2 and RPBE are such single points on r²SCAN+rVV10's structures, and not those methods' own minima or saddles. RPBE has no dispersion term, so can put a state that dispersion binds, as it does a large adsorbed molecule, far too high.", "search_for_poses": "Poses of the whole molecule were proposed by the learned potential PET-MAD-S 1.6.0 and another learned potential, from 240 starts and by brief heating. DFT relaxed 5 of the lowest. The bound state is the lowest that stayed whole, of those and of the reactions' own starts, and a lower one may exist.", "search_for_reactions": "The sorts of reaction were chosen by rule, from the molecule's groups and the face's sites. Each was searched with the potential PET-MAD (PET-MAD-S 1.6, learned from r²SCAN without spin), with D3(BJ) added, from many docked starts at a few sites of each kind and from the lowest poses, by climbing from half-made bonds and by driving them. DFT followed the likeliest paths of the likeliest sorts, going by their tops and by how firmly their products are held. A product is its own path's, and a lower one may lie at another site. A saddle has a negative curvature in DFT, and was followed down on both sides. No barrier was searched for between the gas, the bound state and a path's own start. A lower path, or another reaction altogether, may exist.", "warnings": "The optimiser's points go through the program's interface for dynamics, which can warn of a trajectory's energy whenever the search jumps to an unrelated structure. A real change of electronic state at a given structure shows against its single point, and is then listed as a doubt.", "states": "All of these are r²SCAN+rVV10's, unless a key names another method. An atom's number is its place in the cell, and a bonded neighbour is any atom within about 1.3 times the sum of the covalent radii, which at a saddle can be a mere contact. Energies count from the surface before the step, with any arriving gas far away. An imaginary wavenumber is from DFT's curvature along a direction that the optimiser's model gave, so its size is a lower limit. Where a molecule has no bound empty level, its LUMO is a state of its box. A d band's centre is taken from 10 eV below the Fermi level to 5 eV above. The dipole is the whole cell's, and is positive where its positive end is on top. Lists of vibrations hold the other atoms still, and so can give a smaller imaginary one. Positions are those of the molecule and the atoms that hold it, with the vacuum along +z."}, "known_errors": ["This method's transition states missed our check against measurements: r²SCAN+rVV10 put 18 of 19, mostly of small molecules on silicon and metals, lower against the gas than experiments do, and was off by 0.38 eV on average (76% of their mean size, or 3.7 decades in a rate at 250 °C), and rev-vdW-DF2 by 0.30 eV (59%). A second check judged r²SCAN+rVV10's mean errors by pass marks that we fixed beforehand. Its measurements are mostly of small molecules, and its desorptions mostly of weakly bound ones, near 200 K. The 55 free-energy barriers to desorption from metals were 22% off, mostly too high, which passes, but is no better than guessing one value for all (rev-vdW-DF2 was 30% off, mostly too low, and misses). Without Au and Ag r²SCAN+rVV10's error is 32%, which would miss. The 31 on bare oxides and graphite were 18% off, which passes (rev-vdW-DF2 was 29% off, and misses). The 20 prefactors of desorption were 1.5 decades off, mostly too high, which only just passes, but is no better than guessing one value for all. The 16 free-energy barriers to a first reaction on metals were 26% off, mostly too low, which misses (rev-vdW-DF2 was 26% off, mostly too low, and misses). The 14 free-energy barriers to a layer's decomposition on metals were 51% off, mostly too high, which misses, and is no better than guessing one value for all (rev-vdW-DF2 was 50% off, and misses). The worst was four times too high, in a perfect layer that left its fragments no free site, and 3 more layers gave no value. The 10 chances that a precursor reacts at a collision were 4.2 decades off, too high in 8, which misses, and is no better than guessing one value for all (rev-vdW-DF2 was 4.0 decades off, too high in 8, and misses). About half of those references are our estimates from the dose that saturates a face, whereas the calculation is for its best site. The 12 chances that H₂ or CH₄ reacts at a collision with a metal were 1.6 decades off, too high in 12, which passes (rev-vdW-DF2 was 1.0 decades off, too high in 10, and passes). The 43 full layers' densities were 27% off, which misses. On metals the outcome was right for 42 of 43 molecules that react on heating, and 18 of 27 that leave whole, which misses. Another 5 of its slowest cases hadn't ended. No rate was checked for a precursor of Mo, Ru or Hf, on a native oxide, or for any precursor on a layer.", "In r²SCAN+rVV10, 39 bound states moved by 0.02 eV on average (1% of the binding), and by 0.2 eV at most. The tops of 34 fastest reactions moved by 0.11 eV (11% of the barrier): four were lower by 0.1 to 0.5 eV, and three were higher, the worst by 0.8 and 1.2 eV. Once a slower reaction's top fell by 0.5 eV, which made it the fastest. Both searches share their potentials and their rules for sites, so they can miss the same path.", "Outside the rates, energies are electronic ones, extrapolated to no smearing, with no zero-point, thermal or entropy terms and no spin–orbit coupling. They hold for this slab and coverage, and the slab's size wasn't varied for this case.", "The face is one ideal slab, without steps, defects or impurities other than any that its description names, and it carries one such molecule in each cell.", "These are calculated steps on ideal slabs, and no forecast of whether or where a film grows, even where the methods agree. A rule that we built on such steps called 22 of 50 published cases of selective deposition rightly (44%), where always saying “no selectivity” gets 25."], "binding": {"value": {"quantity": "adsorption energy, which is negative where it binds. With its sign turned it's the barrier to desorption, if none lies in the way of adsorption", "eV": {"r²SCAN+rVV10": -5.03, "optB88-vdW": -4.3, "rev-vdW-DF2": -4.49, "RPBE": -2.97}, "agreement": "The slab's 3 methods with dispersion agree on the sign, and span 0.73 eV, or 15% of r²SCAN+rVV10's value. RPBE, without dispersion, has the same sign as r²SCAN+rVV10."}, "relaxed_poses_above_the_lowest_in_r²SCAN+rVV10_eV": "0.00, 0.08, 0.59, 0.69, 0.69. These are the relaxations' own energies, before any search for a lower magnetic state.", "held_by": "6 bonds between its C and the face's W", "shortest_distances_Å": {"its C to the face's W": 2.14}, "its_most_stretched_bond": "C–C, by 18%", "states": {"the surface alone": {"bonded_neighbours_Å": {"W52": "10 W at 2.68 to 3.16", "W61": "10 W at 2.68 to 3.16"}, "bader_charges_e": {"W52": -0.06, "W61": -0.06}, "work_function_eV": 4.99, "d_band_centres_from_the_fermi_level_eV": {"W52": -0.2, "W61": -0.2}, "dipole_e_Å": 0.06}, "the free molecule": {"bonded_neighbours_Å": {"C65": "H73 1.09, H71 1.09, H72 1.09, C66 1.53", "C67": "C68 1.21, C66 1.45", "C68": "C67 1.21, C69 1.45"}, "bader_charges_e": {"C65": 0.06, "C67": -0.21, "C68": -0.21}, "homo_lumo_gap_eV": {"r²SCAN+rVV10": 5.93}}, "the bound molecule": {"bonded_neighbours_Å": {"W52": "C67 2.14, 10 W at 2.72 to 3.17", "W61": "C68 2.14, 10 W at 2.72 to 3.17", "C65": "H71 1.09, H72 1.09, H73 1.09, C66 1.52", "C67": "C68 1.42, C66 1.52, W52 2.14, W49 2.31, W64 2.32", "C68": "C67 1.42, C69 1.51, W61 2.14, W64 2.31, W49 2.32"}, "bader_charges_e": {"W52": 0.32, "W61": 0.32, "C65": 0.04, "C67": -0.68, "C68": -0.69, "sum over the atoms from the gas": -1.23}, "work_function_eV": 4.08, "dipole_e_Å": 0.62}}, "vibrations": {"method": "r²SCAN+rVV10, harmonic, with imaginary wavenumbers written as negative", "moving_atoms": "C6H10", "zero_point_energy_less_the_reactants_eV": -0.02, "wavenumbers_per_cm": [3106, 3104, 3087, 3085, 3029, 3028, 3011, 3010, 2734, 2725, 1489, 1479, 1479, 1477, 1450, 1446, 1389, 1385, 1338, 1325, 1317, 1265, 1258, 1114, 1067, 1066, 1064, 1057, 989, 919, 809, 802, 746, 686, 541, 461, 366, 293, 268, 240, 222, 211, 180, 133, 105, 87, 82, 58]}, "positions_Å": "W49 3.67 5.19 12.69; W52 4.57 2.57 12.70; W61 0.90 5.17 12.70; W64 1.80 2.56 12.69; C65 3.25 2.02 16.30; C66 4.07 2.93 15.40; C67 3.32 3.46 14.19; C68 2.16 4.28 14.19; C69 1.41 4.82 15.39; C70 2.23 5.73 16.30; H71 2.45 2.57 16.80; H72 3.88 1.58 17.07; H73 2.79 1.21 15.72; H74 4.95 2.34 15.03; H75 4.52 3.76 15.94; H76 0.53 5.41 15.02; H77 0.95 3.99 15.93; H78 3.01 5.17 16.81; H79 1.59 6.18 17.06; H80 2.70 6.52 15.72"}, "reactions": [{"sort": "scission of one of its C–H bonds", "equation": "hexyne → C₆H₉* + H*, by C–H scission", "reacting_bonds": {"where_the_path's_search_began": "at a C bonded to two C and two H, over one W atom", "bonds_to_break": ["C66–H74"], "pairs_that_the_search_drew_together": ["H74–W52", "C66–W52"]}, "outcome": "One saddle was found on the path. The product has a lower form, which a learned potential found and DFT relaxed, and the way to it wasn't calculated. The reaction energy is that form's.", "values": [{"quantity": "barrier, from the bound molecule to the highest saddle", "eV": {"r²SCAN+rVV10": 0.53, "optB88-vdW": 0.55, "rev-vdW-DF2": 0.49, "RPBE": 0.54}, "agreement": "The slab's 3 methods with dispersion span 0.06 eV, or 11% of r²SCAN+rVV10's value."}, {"quantity": "energy of the highest saddle, from the reactants apart", "eV": {"r²SCAN+rVV10": -4.5, "optB88-vdW": -3.75, "rev-vdW-DF2": -3.99, "RPBE": -2.43}, "agreement": "The slab's 3 methods with dispersion agree on the sign, and span 0.75 eV, or 17% of r²SCAN+rVV10's value. RPBE, without dispersion, has the same sign as r²SCAN+rVV10."}, {"quantity": "reaction energy with all the products on the surface, from the reactants apart", "eV": {"r²SCAN+rVV10": -5.15, "optB88-vdW": -4.35, "rev-vdW-DF2": -4.57, "RPBE": -3.02}, "agreement": "The slab's 3 methods with dispersion agree on the sign, and span 0.80 eV, or 16% of r²SCAN+rVV10's value. RPBE, without dispersion, has the same sign as r²SCAN+rVV10."}], "states": [{"state": "the path's start", "is": "a minimum", "energy_eV": -5.03, "lengths_Å": {"C66–H74": 1.12, "H74–W52": 2.33, "C66–W52": 2.74}, "bonded_neighbours_Å": {"W52": "C67 2.14, 10 W at 2.72 to 3.17", "C66": "H75 1.09, H74 1.12, C67 1.51, C65 1.52", "H74": "C66 1.12"}, "bader_charges_e": {"W52": 0.33, "C66": 0.04, "H74": -0.04, "sum over the atoms from the gas": -1.23}, "work_function_eV": 4.08, "dipole_e_Å": 0.62, "other_bonds_since_the_reactants": "W49–C67, W49–C68, W52–C67, W61–C68, W64–C67 and W64–C68 formed"}, {"state": "the saddle", "is": "a saddle", "energy_eV": -4.5, "lengths_Å": {"C66–H74": 1.64, "H74–W52": 1.81, "C66–W52": 2.38}, "imaginary_wavenumber_per_cm": 974, "bonded_neighbours_Å": {"W52": "H74 1.81, C67 2.11, C66 2.38, 10 W at 2.72 to 3.18", "C66": "H75 1.09, C67 1.45, C65 1.51, W52 2.38", "H74": "W52 1.81"}, "bader_charges_e": {"W52": 0.47, "C66": -0.07, "H74": -0.21, "sum over the atoms from the gas": -1.43}, "work_function_eV": 4.11, "dipole_e_Å": 0.61, "other_bonds_since_the_reactants": "W49–C67, W49–C68, W52–C67, W61–C68, W64–C67 and W64–C68 formed"}, {"state": "the path's end", "is": "a minimum", "energy_eV": -4.96, "lengths_Å": {"C66–H74": 2.52, "H74–W52": 1.89, "C66–W52": 2.28}, "bonded_neighbours_Å": {"W52": "H74 1.89, C67 2.13, C66 2.28, 10 W at 2.75 to 3.22", "C66": "H75 1.09, C67 1.43, C65 1.51, W52 2.28", "H74": "W52 1.89, W51 2.00, W56 2.01"}, "bader_charges_e": {"W52": 0.62, "C66": -0.14, "H74": -0.45, "sum over the atoms from the gas": -1.79}, "work_function_eV": 4.28, "dipole_e_Å": 0.5, "other_bonds_since_the_reactants": "W49–C67, W49–C68, W51–H74, W52–C67, W56–H74, W61–C68, W64–C67 and W64–C68 formed"}, {"state": "the settled product", "bonded_neighbours_Å": {"W52": "C67 2.12, C66 2.27, 10 W at 2.73 to 3.17", "C66": "H75 1.09, C67 1.45, C65 1.51, W52 2.27", "H74": "W55 1.91, W56 2.05, W51 2.05"}, "bader_charges_e": {"W52": 0.49, "C66": -0.17, "H74": -0.49}, "work_function_eV": 4.32, "dipole_e_Å": 0.47}], "vibrations_at_its_top": {"method": "r²SCAN+rVV10, harmonic, with imaginary wavenumbers written as negative", "moving_atoms": "C6H10", "zero_point_energy_less_the_reactants_eV": -0.18, "wavenumbers_per_cm": [3099, 3085, 3082, 3073, 3057, 3012, 3009, 2987, 2928, 1784, 1482, 1478, 1466, 1458, 1450, 1389, 1385, 1375, 1321, 1300, 1262, 1123, 1097, 1082, 1066, 1062, 1014, 984, 917, 812, 792, 705, 535, 513, 445, 361, 346, 270, 240, 238, 211, 179, 123, 117, 94, 89, 67, -973]}, "positions_Å": {"the saddle": "W49 3.67 5.20 12.69; W52 4.59 2.57 12.73; W61 0.91 5.16 12.70; W64 1.81 2.56 12.69; C65 3.89 1.69 15.94; C66 4.28 2.85 15.07; C67 3.33 3.47 14.17; C68 2.17 4.29 14.22; C69 1.58 4.72 15.56; C70 2.51 5.63 16.35; H71 3.49 2.06 16.89; H72 4.74 1.04 16.16; H73 3.11 1.08 15.46; H74 5.58 2.32 14.22; H75 4.96 3.55 15.55; H76 0.63 5.24 15.38; H77 1.33 3.82 16.12; H78 3.46 5.13 16.56; H79 2.05 5.91 17.30; H80 2.73 6.54 15.79", "the settled product": "W49 3.66 5.19 12.69; W51 5.47 -0.02 12.67; W52 4.58 2.56 12.73; W55 8.23 -0.01 12.66; W56 7.31 2.59 12.67; W61 0.90 5.17 12.70; W64 1.80 2.57 12.69; C65 3.81 1.64 15.86; C66 4.27 2.76 14.97; C67 3.32 3.50 14.16; C68 2.14 4.28 14.22; C69 1.55 4.71 15.55; C70 2.51 5.54 16.39; H71 3.46 2.03 16.83; H72 4.62 0.93 16.06; H73 2.98 1.08 15.41; H74 6.96 0.89 13.75; H75 5.06 3.37 15.41; H76 0.62 5.29 15.37; H77 1.23 3.81 16.09; H78 3.42 4.97 16.60; H79 2.06 5.83 17.33; H80 2.81 6.44 15.85"}}], "rates": {"about": "Rates are by transition-state theory, from each named method's energies on r²SCAN+rVV10's structures, with a value for each temperature. The spread is the range of the methods' logarithms. rev-vdW-DF2 and optB88-vdW are close kin, so their agreement shows little. Gases are ideal, with their translation, rigid rotation, symmetry number and spin. Calculated vibrations are r²SCAN+rVV10's harmonic ones, of the whole molecule and of the surface's light atoms that it engages. A small imaginary one counts as real, and any under 50 cm⁻¹ is raised to that. Every site is taken to cover 0.2 nm², to match the calculated one, to ignore its neighbours and to trap each molecule that strikes it while it's empty. Desorption follows from that by detailed balance. “At once” marks a constant over kT/h, about 10¹³ s⁻¹, where this theory fails and no spread is given. A reaction's rate is how fast an unreacted site is converted for good, if that were its only reaction. A product can fall back until its by-product leaves, or until a further step uses it up, which is assumed to take a second. Only the time that a site spends unreacted is counted, so a rate can exceed that step's. An H atom that splits off an arriving molecule on a metal is assumed not to return. The rate includes the wait for a molecule, so it can't exceed the collisions, and methods that all reach that limit may still differ on the barrier. Tunnelling, other conformers and a weakly bound molecule's free gliding are left out, so the spread isn't the whole error. These are single steps on an ideal face, and not rates of growth.", "celsius": [150, 250, 350, 450], "gas_pressure_Pa": 10, "log10_collisions_with_a_site_per_second": [4.5, 4.4, 4.4, 4.3], "the_whole_molecule": {"vibrations": "calculated", "entropy_of_adsorption_J_per_mol_K_at_250_C_and_1_bar": -208, "desorption": {"log10_prefactor_per_second_at_250_C": 19.1, "arrhenius_activation_energy_eV_at_250_C": {"r²SCAN+rVV10": 5.01, "rev-vdW-DF2": 4.47, "optB88-vdW": 4.28}, "log10_rate_constant_per_second": {"r²SCAN+rVV10": [-40.7, -29.2, -21.5, -15.9], "rev-vdW-DF2": [-34.2, -24.0, -17.1, -12.1], "optB88-vdW": [-31.9, -22.2, -15.6, -10.8], "spread": [8.8, 7.0, 5.9, 5.1]}}, "log10_share_of_sites_taken_if_it_did_not_react": {"r²SCAN+rVV10": [0.0, 0.0, 0.0, 0.0], "rev-vdW-DF2": [0.0, 0.0, 0.0, 0.0], "optB88-vdW": [0.0, 0.0, 0.0, 0.0], "spread": [0.0, 0.0, 0.0, 0.0]}}, "reactions": [{"equation": "hexyne → C₆H₉* + H*, by C–H scission", "note": "By r²SCAN+rVV10 at 150 °C its H could return within a second, so its rate holds only if that H is carried off.", "vibrations": "calculated", "over_its_transition_state_from_the_bound_molecule": {"log10_prefactor_per_second_at_250_C": 13.4, "arrhenius_activation_energy_eV_at_250_C": {"r²SCAN+rVV10": 0.41, "rev-vdW-DF2": 0.38, "optB88-vdW": 0.44}, "log10_rate_constant_per_second": {"r²SCAN+rVV10": [8.5, 9.4, 10.0, 10.5], "rev-vdW-DF2": [8.9, 9.7, 10.3, 10.8], "optB88-vdW": [8.2, 9.2, 9.9, 10.4], "spread": [0.7, 0.5, 0.4, 0.4]}}, "log10_reverse_rate_constant_per_second": {"r²SCAN+rVV10": [5.6, 7.1, 8.1, 8.9], "rev-vdW-DF2": [6.4, 7.8, 8.7, 9.3], "optB88-vdW": [6.1, 7.5, 8.5, 9.2], "spread": [0.8, 0.7, 0.6, 0.4]}, "log10_chance_that_a_colliding_molecule_reacts_before_it_leaves": {"r²SCAN+rVV10": [0.0, 0.0, 0.0, 0.0], "rev-vdW-DF2": [0.0, 0.0, 0.0, 0.0], "optB88-vdW": [0.0, 0.0, 0.0, 0.0], "spread": [0.0, 0.0, 0.0, 0.0]}, "log10_rate_per_site_per_second": {"r²SCAN+rVV10": [4.5, 4.4, 4.4, 4.3], "rev-vdW-DF2": [4.5, 4.4, 4.4, 4.3], "optB88-vdW": [4.5, 4.4, 4.4, 4.3], "spread": [0.0, 0.0, 0.0, 0.0]}}]}, "run_times": ["placing of the adsorbate's starts, by geometry alone: 3 s on 4 vCPUs (AMD EPYC).", "relaxations with a learned potential, and not DFT, 2 runs (80 atoms): 1 to 32 s each on one shared H100.", "anneals by molecular dynamics, and relaxations with a learned potential, and not DFT, 2 runs (80 atoms): 34 to 55 s each on one shared H100.", "search for poses with the learned potential PET-MAD-S 1.6.0 and D3 (80 atoms): 626 s on 16 vCPUs (AMD EPYC).", "r²SCAN+rVV10 relaxation, with the learned potential PET-MAD choosing the steps, 7 runs (64 to 80 atoms): 95 to 199 s each on 16 vCPUs (AMD EPYC).", "r²SCAN+rVV10 single point, with a search for lower electronic states, 6 runs (64 to 80 atoms): 542 to 815 s each on 16 vCPUs (AMD EPYC).", "r²SCAN+rVV10 relaxation of a molecule in the DFT code, with the learned potential PET-MAD choosing the steps (16 atoms): 26 s on 8 vCPUs (AMD EPYC).", "r²SCAN+rVV10 single point of a molecule in the DFT code, with a search for lower electronic states (16 atoms): 24 s on 8 vCPUs (AMD EPYC).", "search for the step's paths with the learned potential PET-MAD and D3(BJ) (80 atoms): 1,848 s on 16 vCPUs (AMD EPYC).", "r²SCAN+rVV10 search for saddles and their ends in the DFT code, with the learned potential PET-MAD choosing the steps (80 atoms): 2,158 s on 16 vCPUs (AMD EPYC).", "rev-vdW-DF2 single point, with a search for lower electronic states, 3 runs (64 to 80 atoms): 276 to 347 s each on 16 vCPUs (AMD EPYC).", "optB88-vdW single point, with a search for lower electronic states, 3 runs (64 to 80 atoms): 285 to 362 s each on 16 vCPUs (AMD EPYC).", "RPBE single point, with a search for lower electronic states, 3 runs (64 to 80 atoms): 275 to 356 s each on 16 vCPUs (AMD EPYC).", "rev-vdW-DF2 single point of a molecule in the DFT code, with a search for lower electronic states (16 atoms): 23 s on 8 vCPUs (AMD EPYC).", "optB88-vdW single point of a molecule in the DFT code, with a search for lower electronic states (16 atoms): 21 s on 8 vCPUs (AMD EPYC).", "RPBE single point of a molecule in the DFT code, with a search for lower electronic states (16 atoms): 11 s on 8 vCPUs (AMD EPYC).", "rev-vdW-DF2 single points on 3 structures in the DFT code, with a search for lower electronic states (80 atoms): 909 s on 16 vCPUs (AMD EPYC).", "optB88-vdW single points on 3 structures in the DFT code, with a search for lower electronic states (80 atoms): 1,258 s on 16 vCPUs (AMD EPYC).", "RPBE single points on 3 structures in the DFT code, with a search for lower electronic states (80 atoms): 870 s on 16 vCPUs (AMD EPYC).", "r²SCAN+rVV10 force constants by finite differences in the DFT code, 6 runs (80 atoms): 2,016 to 2,484 s each on 16 vCPUs (AMD EPYC).", "r²SCAN+rVV10 force constants by finite differences in the DFT code (16 atoms): 395 s on 8 vCPUs (AMD EPYC)."]}